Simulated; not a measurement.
{"formula": "Fr3PtH5", "space_group": "P4/mbm", "property": "refractive index and optical absorption", "method": {"name": "r²SCAN+rVV10 by independent particles, moved to HSE06's gap, without excitons, local fields, phonons or spin–orbit coupling", "program": "dft", "known_error": "In our tests on 54 crystals with direct gaps over 1.2 eV, it missed the refractive index measured below the gap by 3% on average, while Abbe numbers were about a quarter too high, and absorption near the edge was often only half the measured."}, "notes": ["If p, d or f levels of Pt form a band edge, spin–orbit coupling mixes them, which can brighten a weak or forbidden transition, though not one that parity forbids, and can shrink the spread between polarisations.", "The onsets share the error of HSE06's gap. In our tests on nine compounds of Pd, Pt or Ir without moments, none an oxide, fluoride or chloride, HSE06 missed the measured gap by 0.3 eV on average, either way.", "The remaining notes are on the crystal's structure and ground state.", "Nearly all the compounds of Fr from which the hull is built are copies of like elements' compounds, so a missing competing phase is likelier than usual.", "The gap in r²SCAN+rVV10 is typically 20 to 30% too narrow, by our tests."], "caution": "Some of these results are doubtful; see the notes after them.", "structure": {"cell": {"a": 8.164, "c": 6.287}, "sites": [["Fr", "2a", 0, 0, 0], ["Fr", "4h", 0.1843, 0.6843, 0.5], ["Pt", "2d", 0, 0.5, 0], ["H", "2b", 0, 0, 0.5], ["H", "8k", 0.3973, 0.8973, 0.1824]], "relaxed_in": "r²SCAN+rVV10", "starting_structure": "a guess, made by putting other elements into another crystal's structure, with its cell estimated from like compounds, by learned potentials and a fit to DFT's volumes"}, "values": {"refractive_index_at_long_wavelengths": 1.93, "electronic_permittivity": 3.74, "refractive_index_at_589_nm": 2.01, "refractive_index_at_589_nm_by_polarisation": {"across c": 2.0, "along c": 2.02}, "birefringence_at_long_wavelengths": 0.023, "birefringence_at_589_nm": 0.019, "abbe_number": 17, "onset_of_direct_absorption_at_1_per_μm_eV": 3.51, "onset_above_band_gap_eV": 0.89, "onset_of_direct_absorption_at_10_per_μm_eV": 3.92, "direct_absorption_at_589_nm_per_μm": 0, "efficiency_of_an_ideal_solar_cell_0.5_μm_thick_by_direct_absorption_percent": 1.3}, "ground_state": {"method": "r²SCAN+rVV10", "program": "dft", "energy_above_hull_meV_per_atom": 0, "magnetic_order": "none"}, "notes_on_the_results": {"notes": ["Every transition is moved up by 0.60 eV, which makes the least direct gap 3.23 eV, as in HSE06. The band gap in HSE06 is 2.62 eV, and without phonons nothing is absorbed between the two.", "The transition across r²SCAN+rVV10's least direct gap, at Z, is weak: its Kane energy 2|p|²/m is 0.60 eV, as a mean over polarisations (0.90 across c and 0.00 along c). That is summed over the 2 transitions within about 0.03 eV of the lowest. The first transition at that point whose mean Kane energy is 1 eV or more lies 0.28 eV higher.", "Some polarisation reaches 1 per μm at 3.36 eV, and at 3.54 eV all of them do, a spread of 0.17 eV. By axis, it is first reached at 3.36 eV across c and 3.54 eV along c.", "Up to 10 eV, the mean ε₂, smoothed by 0.1 eV, has peaks of 2.7 at 4.5 eV, 4.5 at 5.7 eV and 2.5 at 8.9 eV.", "Sunlight (AM1.5G) offers 4.9 mA/cm² above the band gap of 2.62 eV, of which a film 500 nm thick on a mirror, with no reflection at its front, absorbs 0.6 by direct transitions. With only the radiative loss of a perfect absorber with that gap, a film's efficiency would be 1.3%. With so indirect a gap a real film also absorbs with a phonon's help, as silicon does, and could be far more efficient.", "Spin–orbit coupling, which is left out, narrows the least direct gap by 0.11 eV, and may move the onsets by as much."]}, "run_times": {"this_property": ["HSE06 single point with band energies (18 atoms, 36 k-points, bands at 3 k-points): 22 s on 32 vCPUs (Intel Xeon).", "r²SCAN+rVV10 single point with independent-particle optics, 2 runs (18 atoms, 48 k-points): 65 s (1 k-point for the optics, 45 empty bands) and 11 min (88 empty bands, k·p interpolation between the k-points) on 4 vCPUs (Intel Xeon).", "Together these used 60 vCPU-minutes."]}}